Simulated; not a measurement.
{"formula": "La5SeS4", "space_group": "Immm", "property": "Bader charges", "method": {"name": "r²SCAN+rVV10, with Bader's analysis of the density", "program": "our DFT code", "known_error": "In our tests on over 100 crystals, our DFT code's and VASP's mean charges of an element differed by 0.01 e in the median, and by about 0.3 e at most, in perchlorates, where our DFT code's match a calculation with all the electrons."}, "notes": ["A Bader charge is not an oxidation state: in a salt it's usually smaller, and in an alloy it also counts how the atoms share the space.", "Our own script averages the atoms' charges, and gives any maximum of the density on a bond between two like atoms of a non-metal or metalloid to those atoms.", "Electrons between the atoms, as in an electride, count as an atom's unless the density has a maximum there."], "structure": {"cell": {"a": 4.174, "b": 5.913, "c": 20.914}, "sites": [["La", "2a", 0, 0, 0], ["La", "4i", 0, 0, 0.1997], ["La", "4i", 0, 0, 0.3953], ["Se", "2d", 0.5, 0, 0.5], ["S", "4j", 0.5, 0, 0.1001], ["S", "4j", 0.5, 0, 0.2981]], "relaxed_in": "r²SCAN+rVV10", "starting_structure": "a calculated one from the Alexandria database"}, "values": {"mean_charges_e": {"La": 1.57, "Se": -1.51, "S": -1.58}, "mean_basin_volumes_Å3": {"La": 22.7, "Se": 31.4, "S": 28.2}}, "ground_state": {"method": "r²SCAN+rVV10", "program": "our DFT code", "energy_above_hull_meV_per_atom": 7, "magnetic_order": "none"}, "run_times": {"this_property": ["Our DFT code, r²SCAN+rVV10 single point with Bader charges (10 atoms, 336 k-points): 13 s on 16 vCPUs (AMD EPYC)."]}}